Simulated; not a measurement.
{"formula": "Sc3MgAl", "space_group": "Cmcm", "property": "Bader charges", "method": {"name": "r²SCAN, with Bader's analysis of the density", "program": "our DFT code", "known_error": "In our tests on over 100 crystals, our DFT code's and VASP's mean charges of an element differed by 0.01 e in the median, and by about 0.3 e at most, in perchlorates, where our DFT code's match a calculation with all the electrons."}, "notes": ["Sites are numbered by element in the order of the structure's list, and are given only where an element's atoms differ by 0.05 e or more.", "A Bader charge is not an oxidation state: in a salt it's usually smaller, and in an alloy it also counts how the atoms share the space.", "Our own script averages the atoms' charges, and gives any maximum of the density on a bond between two like atoms of a non-metal or metalloid to those atoms.", "Electrons between the atoms, as in an electride, count as an atom's unless the density has a maximum there.", "The remaining notes are on the crystal's structure and ground state.", "r²SCAN can give a metal moments that are too large, or that the real one lacks, and can choose the wrong order."], "structure": {"cell": {"a": 4.846, "b": 18.582, "c": 4.846}, "sites": [["Sc", "4c", 0, 0.0567, 0.25], ["Sc", "4c", 0, 0.2499, 0.25], ["Sc", "4c", 0, 0.4429, 0.25], ["Mg", "4c", 0, 0.6538, 0.25], ["Al", "4c", 0, 0.8447, 0.25]], "relaxed_in": "r²SCAN", "starting_structure": "a calculated one from the Alexandria database"}, "values": {"mean_charges_e": {"Sc": 0.97, "Mg": 0.53, "Al": -3.08}, "charges_of_unlike_sites_e": {"Sc1": 0.85, "Sc2": 1.18, "Sc3": 0.89}, "mean_basin_volumes_Å3": {"Sc": 16.5, "Mg": 14.3, "Al": 42.5}, "electrons_outside_the_atoms_per_formula_unit": 0.36}, "ground_state": {"method": "r²SCAN", "program": "our DFT code", "energy_above_hull_meV_per_atom": 16, "magnetic_order": "ferrimagnetic"}, "notes_on_the_results": {"notes": ["The density has maxima away from the nuclei, whose 0.36 electrons per formula unit belong to no atom.", "The basins leave out 3% of the cell, where the density is under 0.001 electrons per bohr³ or belongs to no atom."]}, "run_times": {"this_property": ["Our DFT code, r²SCAN single point with Bader charges (10 atoms, 400 k-points, spin-polarised): 34 s on 16 vCPUs (AMD EPYC)."]}}